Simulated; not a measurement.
{"formula": "Ca5Zn3", "space_group": "I4/mcm", "property": "orbital make-up of the electronic states", "method": {"name": "r²SCAN, with Löwdin's projections of the states", "program": "our DFT code", "known_error": "In our tests on 61 crystals, our DFT code and VASP agreed within 0.05 eV on a centre and 1 point on a share nine times in ten, but another choice of orbitals often changes a share by 10 to 60% of itself, and typically moves a centre by 0.1 eV, or by 0.3 for an early metal's d and 0.7 for a metal's p."}, "notes": ["Our DFT code projects the states on free atoms' orbitals, made orthogonal by Löwdin's method, and our own script averages over energy, so counts and shares are approximate."], "caution": "Some of these results are doubtful; see the notes after them.", "structure": {"cell": {"a": 7.784, "c": 15.521}, "sites": [["Ca", "4c", 0, 0, 0], ["Ca", "16l", 0.1735, 0.6735, 0.1471], ["Zn", "4a", 0, 0, 0.25], ["Zn", "8h", 0.3868, 0.8868, 0]], "relaxed_in": "r²SCAN", "starting_structure": "a calculated one from the Materials Project"}, "values": {"filled_shells": null, "shares_at_the_fermi_level_percent": null}, "ground_state": {"method": "r²SCAN", "program": "our DFT code", "energy_above_hull_meV_per_atom": 0, "magnetic_order": "ferromagnetic"}, "notes_on_the_results": {"notes": ["A run for this analysis departs from the ground state's: a moment differs by 0.41 μB. So one of the two isn't converged, or they are in different states. For that reason its figures, which follow, don't count as the crystal's values. Filled states per atom, of the shells that this analysis covers, with their centre, and in brackets their mean energies around the 10% and the 90% mark: Zn 3d, 10.0 electrons at −7.25 eV (−7.60 to −7.07). Energies are from the Fermi level, and states are counted down to −17 eV. A shell may have gaps between its marks, and a little weight in a distant band can pull either one far out.", "A run for this analysis departs from the ground state's: a moment differs by 0.41 μB. So one of the two isn't converged, or they are in different states. For that reason its figures, which follow, don't count as the crystal's values. States at the Fermi level, per eV and per atom of each element: Ca 3d 0.809 and Zn 3d 0.006. So the states there are 57% Ca 3d and 43% in other orbitals. The d shell of Ca is wide enough to take in part of its neighbours' states, so its share can be too high. All the states, of both spins, per eV and atom: 0.892 at the Fermi level. Below it they average 0.785 over 0.3 eV and 0.577 over 1.5 eV, and above it 1.023 and 0.868. Within 1.5 eV of the Fermi level, and averaged over about 0.1 eV, that density is highest (1.27) at +1.45 eV. It is lowest (0.34) at +1.15 eV.", "The remaining notes are on the crystal's structure and ground state.", "DFT often gives a metal weak moments that the real one lacks, so this one's may not be real."]}, "run_times": {"this_property": ["Our DFT code, r²SCAN single point with density of states, 8 runs (16 atoms, 10×10×10 k-mesh for the density of states, spin-polarised): from 77 s (5×5×5 k-mesh) to 2.9 min (8×8×8 k-mesh) on 16 vCPUs (AMD EPYC), summing to 16 min.", "Of these, the runs added for the analysis of the shells (methods run: r²SCAN) used 2.0 vCPU-hours.", "Of these, the runs added for the analysis of the Fermi level (methods run: r²SCAN) used 2.2 vCPU-hours.", "A calculation may also rest on runs that weren't added for it."]}}